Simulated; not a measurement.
{"formula": "BiSn4Te5", "space_group": "I4/m", "property": "optical response and colour of a metal", "method": {"name": "r²SCAN+rVV10", "program": "dft", "known_error": "In our tests on 21 metals, its reflectance near 633 nm missed the measured one by 4 percentage points in the median, but by 19 to 28 in copper, TiN and AuAl₂, and in an earlier test by 38 in VN."}, "notes": ["The spectrum is that of independent particles, without local fields or spin–orbit coupling. The free electrons' damping isn't calculated, but taken as 0.1 eV. The transitions between bands are smeared by 0.1 eV, and their lifetimes, which would smooth peaks and dips, are left out.", "A reflectance is a flat surface's at normal incidence, and the colour is that of its mirror reflection in daylight. They and ε are means over polarisations. The film is free-standing and has that mean ε, and the sunlight is AM1.5G. The sphere is far smaller than the wavelength, and a value for a range is a mean over photon energy. The dip is the lowest clear local minimum from 390 to 750 nm, and its place is only rough.", "The lowest plasmon is taken as the first energy at which ε₁ rises through zero with an ε₂ under 2, or under 5 if that zero is sharp. The strongest peak of energy loss can lie far higher."], "values": {"unscreened_plasma_energy_of_free_electrons_eV": 4.05, "polarisation_of_plasmon_and_onset": "none, as they are those of the mean ε", "lowest_plasmon_eV": 5.51, "interband_onset_eV": null, "reflectance_percent": {"450 nm": 73, "550 nm": 74, "633 nm": 78, "650 nm": 77}, "permittivity_at_633_nm": {"ε1": -29, "ε2": 37}, "dip_in_reflectance": {"wavelength_nm": 500, "reflectance_percent": 70}, "interband_ε2": {"0.5 eV": 59, "0.75 eV": 33, "1 eV": 38, "1.25 eV": 44, "1.5 eV": 74, "2 eV": 33, "3 eV": 12, "5 eV": 1.8}, "plasmonic_quality_−ε1/ε2_at_633_nm": 0.76, "colour_CIELAB": {"L*": 89, "a*": 3, "b*": 1, "C*": 3}, "sunlight_absorbed_by_an_opaque_piece_percent": 29, "daylight_through_a_10_nm_film_percent": 14, "width_of_hyperbolic_range_eV": 0.0, "absorption_of_a_small_sphere_in_water_um2_per_um3": {"400 to 700 nm": 8.8, "700 to 1350 nm": 2.2}, "mean_interband_ε2_from_800_to_2500_nm": 47}, "structure": {"cell": {"a": 10.018, "c": 6.37}, "sites": [["Bi", "2a", 0, 0, 0], ["Sn", "8h", 0.1997, 0.3996, 0], ["Te", "2b", 0, 0, 0.5], ["Te", "8h", 0.0999, 0.6985, 0]], "relaxed_in": "r²SCAN+rVV10", "starting_structure": "a calculated one from the Alexandria database"}, "ground_state": {"method": "r²SCAN+rVV10", "program": "dft", "energy_above_hull_meV_per_atom": 52, "magnetic_order": "none"}, "notes_on_the_results": {"notes": ["The free electrons' plasma energy is 4.05 eV (4.1 across c and 4.0 along c). The mean ε₁ first rises through zero at 0.78 eV, but with an ε₂ of 34 that is too damped to count as a plasmon. The lowest zero that is sharp, or has little loss, is the plasmon at 5.51 eV. By axis, the lowest plasmons are: 5.49 eV (a zero at 0.74 eV is too damped) across c and none under 8 eV (a zero at 0.41 eV is too damped) along c.", "Up to 8 eV, the mean ε₂ of the transitions between bands has local peaks of 77 at 1.6 eV and 5.9 at 7.0 eV. It is already over 1 at 0.3 eV, the lowest energy that is looked at, so no onset is given. A clear window, in which it stays under 1 just above the plasmon, is looked for only where the plasmon lies under 5 eV.", "Between 0.5 and 5 eV, a small sphere of it in water absorbs with its most prominent peak at 4.84 eV, where its cross-section for each volume is 265 μm² per μm³ and ε is −3.3 + 1.8i. The sphere's plasmon needs ε₁ near −3.5 and a small ε₂.", "From 0.42 eV to 0.61 eV, ε₁ is negative for one polarisation and positive for another, and that is the widest of several such stretches. But to count as hyperbolic it has to be larger in size than ε₂ in both, and no such range is 0.05 eV wide. Within that stretch it comes nearest at 0.48 eV, where ε is −39 + 69i across c and 31 + 77i along c.", "The remaining notes are on the crystal's structure and ground state.", "Spin–orbit coupling takes the ground state's density of states at the Fermi level from 0.47 to 0.27 per eV per atom."]}, "run_times": {"this_property": ["r²SCAN+rVV10 single point with independent-particle optics (10 atoms, 180 k-points, 90-point k-mesh for the optics, 164 bands, k·p interpolation between the k-points): 2.9 min on 4 vCPUs (Intel Xeon)."]}}